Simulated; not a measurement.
{"material": "amorphous Tm₂O₃ on Ge", "family": "amorphous insulators on silicon, germanium and other cubic channels", "design": {"channel": "Ge", "host": "Tm", "guest": null, "share": 0.4, "nitrogen": 0}, "what": "one periodic stack of amorphous Tm₂O₃ and Ge(001), with two interfaces", "formula": "Tm48Ge88O88", "method": "A stack is periodic, with two abrupt interfaces on Ge(001), and has no native oxide, interlayer, hydrogen or fixed charge. The insulator has just enough extra anions to take the electrons of the faces' cut bonds. The insulator was melted and quenched between the faces by the learned potential PET-MAD, with every mass set to 25 u, under restraints that keep the channel whole, its back bonds free of anions, the anions apart and the film unpolarised. Then r²SCAN relaxed it for up to about eight steps at one k-point, with the channel's inner planes held, and lined up the two sides by the potentials at their atoms. The insulator's edges are medians over 6 cells of the glass alone, which PET-MAD quenched and r²SCAN relaxed. They are from PBE0 with 1/ε∞ of exact exchange, in one snapshot of PET-MAD's zero-point and 300 K vibrations. The channel's edges are HSE06's at r²SCAN's lattice, with the valence edge raised as spin–orbit coupling raises r²SCAN's. The code is our DFT code, but for the channel's lattice and spin–orbit shift and the glass's ε∞, which are VASP's.", "check_against_measurements": {"summary": "This method failed its check, against internal photoemission from one group on 12 channels and photoemission from seven groups on silicon. Between channels, a change in the insulator's conduction edge over the channel's valence edge was 0.68 eV off (root mean square), where 0.5 was allowed and predicting no change gives 0.70. A change of insulator was 0.69 eV off for electrons, against 0.64, and 0.87 for holes, against 0.92. Without silica, both were about twice as far off as predicting no change. Against internal photoemission, the conduction edges of insulators other than silica lay 0.5 eV too low on silicon, on average, and 0.5 eV too high on germanium. Barriers for holes were 0.7 eV too high on average, and Al₂O₃'s and HfO₂'s on silicon 0.9 to 2.3 eV too high. Nine of the alloy channels weren't compared, SiGe among them. The channel's gap, which the barrier for electrons subtracts, is unchecked, as are the density, the permittivity and the bonds.", "properties": {}}, "known_limit": "Where our DFT code holds a lanthanide's 4f shell in the core, it uses pslibrary's PAW files with an added f projector. That projector was set by agreement with VASP, so a repeat in VASP isn't wholly independent.", "caveats": ["The potential feels no long-range field, and it sets where the ions near the interface end up, and so the interface's dipole. Melting eight pairs again in r²SCAN moved their mean barriers by up to 0.7 eV, and the standard errors leave that out.", "A stack has a gap if r²SCAN gives it over 0.3 eV at its one k-point. The others are averaged in, and the mean is unsound if they are the majority.", "The learned potential treated Tm as Lu. DFT has Tm with its 4f shell in the core, so the edges leave out any 4f levels.", "By our own rule, a cell is partly crystallised if its cations' strongest Bragg peak is over half a perfect crystal's. Glassy ones have 0.15 to 0.4 of it, and some lie between.", "The hybrid's gaps of these glasses can miss those of real films by about 2 eV either way. Silica's is 9.9 eV against a measured 8.9 (Afanas'ev and Stesmans, 2000)."], "this_stack": {"electron_barrier_ev": 2.539, "hole_barrier_ev": 2.5, "r2scan_gap_at_one_k_point_ev": 0.369}, "mean_of_all_stacks": {"electron_barrier_ev": 2.851, "hole_barrier_ev": 2.188, "percent_with_a_gap": 70.0}, "partly_crystallised": false, "strongest_bragg_peak_of_the_cations": 0.291, "mean_atom_of_the_channel_faces": {"bonds_to_insulator_anions": 2.0, "bonds_to_insulator_cations": 0.0, "bonds_along_the_face": 0.0, "share_with_under_four_bonds": 0.0}, "largest_force_left_ev_angstrom": 0.709, "quench_ps": 13.8, "structure_from_learned_potential": {"lattice_angstrom": [[11.361, 0.0, 0.0], [0.0, 11.361, 0.0], [0.0, 0.0, 31.134]], "sites_fractional": [["Ge", 0.0225, 0.0258, 0.4545], ["Ge", 0.2312, 0.2252, 0.4628], ["Ge", 0.9907, 0.4827, 0.4539], ["Ge", 0.2823, 0.7731, 0.4605], ["Ge", 0.4989, 0.9836, 0.4601], ["Ge", 0.7744, 0.2636, 0.4544], ["Ge", 0.5314, 0.5299, 0.4566], ["Ge", 0.7513, 0.7346, 0.4638], ["Ge", 0.1371, 0.3722, 0.4127], ["Ge", 0.3777, 0.1222, 0.4157], ["Ge", 0.1375, 0.881, 0.4138], ["Ge", 0.3869, 0.6348, 0.4113], ["Ge", 0.6292, 0.3775, 0.4127], ["Ge", 0.8859, 0.1306, 0.4079], ["Ge", 0.6401, 0.8744, 0.4148], ["Ge", 0.8802, 0.6288, 0.4121], ["Ge", 0.0079, 0.2574, 0.3641], ["Ge", 0.2559, 0.003, 0.3659], ["Ge", 0.0064, 0.7553, 0.3677], ["Ge", 0.2571, 0.505, 0.3674], ["Ge", 0.4999, 0.2512, 0.3683], ["Ge", 0.7546, 0.0026, 0.3665], ["Ge", 0.5092, 0.7581, 0.3656], ["Ge", 0.7528, 0.5032, 0.3659], ["Ge", 0.125, 0.125, 0.3193], ["Ge", 0.375, 0.375, 0.3193], ["Ge", 0.125, 0.625, 0.3193], ["Ge", 0.375, 0.875, 0.3193], ["Ge", 0.625, 0.125, 0.3193], ["Ge", 0.875, 0.375, 0.3193], ["Ge", 0.625, 0.625, 0.3193], ["Ge", 0.875, 0.875, 0.3193], ["Ge", 0.0, 0.0, 0.2737], ["Ge", 0.25, 0.25, 0.2737], ["Ge", 0.0, 0.5, 0.2737], ["Ge", 0.25, 0.75, 0.2737], ["Ge", 0.5, 0.0, 0.2737], ["Ge", 0.75, 0.25, 0.2737], ["Ge", 0.5, 0.5, 0.2737], ["Ge", 0.75, 0.75, 0.2737], ["Ge", 0.125, 0.375, 0.2281], ["Ge", 0.375, 0.125, 0.2281], ["Ge", 0.125, 0.875, 0.2281], ["Ge", 0.375, 0.625, 0.2281], ["Ge", 0.625, 0.375, 0.2281], ["Ge", 0.875, 0.125, 0.2281], ["Ge", 0.625, 0.875, 0.2281], ["Ge", 0.875, 0.625, 0.2281], ["Ge", 0.0, 0.25, 0.1824], ["Ge", 0.25, 0.0, 0.1824], ["Ge", 0.0, 0.75, 0.1824], ["Ge", 0.25, 0.5, 0.1824], ["Ge", 0.5, 0.25, 0.1824], ["Ge", 0.75, 0.0, 0.1824], ["Ge", 0.5, 0.75, 0.1824], ["Ge", 0.75, 0.5, 0.1824], ["Ge", 0.125, 0.125, 0.1368], ["Ge", 0.375, 0.375, 0.1368], ["Ge", 0.125, 0.625, 0.1368], ["Ge", 0.375, 0.875, 0.1368], ["Ge", 0.625, 0.125, 0.1368], ["Ge", 0.875, 0.375, 0.1368], ["Ge", 0.625, 0.625, 0.1368], ["Ge", 0.875, 0.875, 0.1368], ["Ge", 0.9985, 0.0006, 0.0899], ["Ge", 0.2466, 0.252, 0.0907], ["Ge", 0.0018, 0.4961, 0.091], ["Ge", 0.2467, 0.7533, 0.0918], ["Ge", 0.4984, 0.9997, 0.0936], ["Ge", 0.7463, 0.2559, 0.0908], ["Ge", 0.4954, 0.5058, 0.0892], ["Ge", 0.7458, 0.7526, 0.0909], ["Ge", 0.125, 0.372, 0.0427], ["Ge", 0.3785, 0.1275, 0.0498], ["Ge", 0.1281, 0.8787, 0.0445], ["Ge", 0.3579, 0.6237, 0.0449], ["Ge", 0.6249, 0.385, 0.0436], ["Ge", 0.8653, 0.1226, 0.047], ["Ge", 0.6159, 0.8766, 0.0473], ["Ge", 0.8708, 0.6224, 0.0487], ["Ge", 0.9795, 0.2513, 0.0002], ["Ge", 0.2748, 0.9932, 0.0014], ["Ge", 0.0098, 0.7312, 0.0057], ["Ge", 0.2258, 0.5097, 0.9938], ["Ge", 0.5105, 0.2402, 0.0036], ["Ge", 0.7138, 0.0253, 0.0034], ["Ge", 0.4766, 0.7661, 0.0027], ["Ge", 0.7764, 0.4856, 0.9977], ["O", 0.385, 0.8871, 0.9824], ["O", 0.6844, 0.8003, 0.869], ["O", 0.126, 0.8305, 0.6666], ["Tm", 0.0641, 0.0939, 0.8931], ["O", 0.0607, 0.7874, 0.5782], ["O", 0.5548, 0.0322, 0.5101], ["O", 0.4452, 0.0973, 0.6863], ["Tm", 0.989, 0.7201, 0.6403], ["O", 0.1237, 0.6799, 0.8432], ["Tm", 0.9394, 0.9608, 0.7261], ["O", 0.7054, 0.4711, 0.5557], ["Tm", 0.897, 0.3633, 0.908], ["Tm", 0.3976, 0.6394, 0.5463], ["O", 0.4056, 0.4238, 0.7004], ["O", 0.8249, 0.7893, 0.6074], ["O", 0.8795, 0.3761, 0.4702], ["Tm", 0.5315, 0.9092, 0.8401], ["O", 0.3752, 0.5249, 0.7854], ["O", 0.7796, 0.5284, 0.9442], ["Tm", 0.9103, 0.1513, 0.614], ["O", 0.2428, 0.7033, 0.5089], ["Tm", 0.5025, 0.2594, 0.7149], ["Tm", 0.1069, 0.6114, 0.5553], ["O", 0.1064, 0.0527, 0.7264], ["O", 0.9627, 0.7735, 0.9543], ["O", 0.3629, 0.6471, 0.6753], ["Tm", 0.0468, 0.8604, 0.8301], ["O", 0.6333, 0.5932, 0.823], ["Tm", 0.6352, 0.4037, 0.6158], ["Tm", 0.6929, 0.6019, 0.8879], ["O", 0.6664, 0.5955, 0.6355], ["O", 0.0194, 0.2931, 0.5819], ["O", 0.1958, 0.2299, 0.8906], ["O", 0.2779, 0.2662, 0.5145], ["O", 0.6313, 0.867, 0.7805], ["O", 0.923, 0.5448, 0.5852], ["Tm", 0.2656, 0.4032, 0.7465], ["Tm", 0.4715, 0.5936, 0.7317], ["Tm", 0.293, 0.6917, 0.8109], ["Tm", 0.6591, 0.1406, 0.5584], ["Tm", 0.9715, 0.5626, 0.8364], ["O", 0.6352, 0.6328, 0.4791], ["O", 0.6389, 0.0742, 0.8406], ["O", 0.2057, 0.1, 0.6369], ["O", 0.0423, 0.4852, 0.9007], ["Tm", 0.4822, 0.4545, 0.8374], ["O", 0.3209, 0.5235, 0.8705], ["Tm", 0.8129, 0.0522, 0.8244], ["Tm", 0.9169, 0.8973, 0.5535], ["O", 0.2692, 0.7063, 0.9342], ["Tm", 0.7537, 0.7472, 0.8021], ["O", 0.8729, 0.3632, 0.9848], ["O", 0.7953, 0.0242, 0.582], ["O", 0.0989, 0.6101, 0.9863], ["O", 0.4552, 0.4952, 0.5041], ["O", 0.6173, 0.1373, 0.9835], ["Tm", 0.5024, 0.7049, 0.6329], ["Tm", 0.7301, 0.4647, 0.7851], ["Tm", 0.4026, 0.1329, 0.6219], ["O", 0.3923, 0.7846, 0.8563], ["O", 0.0793, 0.4163, 0.8141], ["O", 0.119, 0.1262, 0.4845], ["O", 0.4226, 0.0172, 0.8848], ["Tm", 0.0065, 0.4327, 0.6344], ["O", 0.5624, 0.7422, 0.5669], ["Tm", 0.0023, 0.481, 0.7372], ["O", 0.4283, 0.2899, 0.9607], ["Tm", 0.3139, 0.8792, 0.9096], ["O", 0.8066, 0.7584, 0.5158], ["O", 0.5268, 0.2594, 0.5849], ["O", 0.4649, 0.516, 0.6011], ["Tm", 0.8307, 0.8516, 0.9103], ["O", 0.9221, 0.2177, 0.86], ["Tm", 0.4007, 0.5738, 0.9291], ["O", 0.9165, 0.9749, 0.8741], ["O", 0.777, 0.2716, 0.595], ["Tm", 0.7352, 0.6496, 0.5687], ["Tm", 0.368, 0.1809, 0.9084], ["Tm", 0.7244, 0.9273, 0.6377], ["O", 0.1075, 0.302, 0.7461], ["O", 0.0415, 0.0319, 0.5815], ["O", 0.8136, 0.4651, 0.8572], ["O", 0.8889, 0.8867, 0.7902], ["O", 0.2663, 0.5157, 0.5649], ["O", 0.8729, 0.8089, 0.6921], ["Tm", 0.2929, 0.4884, 0.6387], ["Tm", 0.2373, 0.0396, 0.7753], ["O", 0.8779, 0.1159, 0.7646], ["Tm", 0.5349, 0.9603, 0.7322], ["O", 0.6024, 0.8197, 0.6771], ["O", 0.3889, 0.753, 0.7517], ["O", 0.423, 0.2827, 0.8553], ["O", 0.5478, 0.5007, 0.8992], ["Tm", 0.7884, 0.2175, 0.7128], ["O", 0.2979, 0.296, 0.6058], ["O", 0.8649, 0.3523, 0.758], ["O", 0.1048, 0.0711, 0.8223], ["O", 0.8829, 0.5976, 0.7777], ["O", 0.9378, 0.9525, 0.4908], ["O", 0.5602, 0.0085, 0.6033], ["O", 0.4002, 0.8689, 0.4844], ["O", 0.6217, 0.1299, 0.7449], ["O", 0.1825, 0.8493, 0.7793], ["O", 0.5798, 0.3502, 0.787], ["Tm", 0.4611, 0.9136, 0.5568], ["O", 0.2408, 0.048, 0.9504], ["O", 0.162, 0.5853, 0.7439], ["O", 0.994, 0.2072, 0.9467], ["O", 0.9531, 0.2608, 0.6703], ["O", 0.7669, 0.9531, 0.9599], ["O", 0.1245, 0.5833, 0.6267], ["O", 0.9043, 0.7177, 0.8667], ["O", 0.1613, 0.3965, 0.6769], ["Tm", 0.0968, 0.6878, 0.9131], ["O", 0.0194, 0.512, 0.5076], ["Tm", 0.1711, 0.1767, 0.5683], ["Tm", 0.1863, 0.4001, 0.868], ["Tm", 0.8655, 0.3866, 0.5441], ["Tm", 0.0004, 0.2377, 0.795], ["O", 0.6546, 0.3197, 0.6798], ["O", 0.7507, 0.2289, 0.5081], ["Tm", 0.1877, 0.9155, 0.6077], ["Tm", 0.3947, 0.3697, 0.5533], ["O", 0.8282, 0.0536, 0.6743], ["O", 0.3173, 0.0303, 0.5703], ["Tm", 0.1278, 0.2055, 0.6867], ["O", 0.529, 0.6953, 0.957], ["O", 0.3502, 0.7884, 0.5942], ["O", 0.4264, 0.0061, 0.7874], ["O", 0.1334, 0.8881, 0.8918], ["Tm", 0.5107, 0.1771, 0.8073], ["O", 0.9198, 0.554, 0.6805], ["Tm", 0.7581, 0.6614, 0.6889], ["O", 0.6582, 0.5911, 0.7381], ["O", 0.3483, 0.2321, 0.7617], ["Tm", 0.2271, 0.7408, 0.7148]]}, "structure_after_r2scan": {"lattice_angstrom": [[11.361, 0.0, 0.0], [0.0, 11.361, 0.0], [0.0, 0.0, 31.134]], "sites_fractional": [["Ge", 0.0187, 0.0195, 0.4513], ["Ge", 0.2281, 0.2197, 0.4601], ["Ge", 0.9849, 0.4765, 0.4507], ["Ge", 0.2799, 0.7669, 0.4579], ["Ge", 0.4944, 0.9791, 0.4573], ["Ge", 0.7699, 0.2579, 0.4516], ["Ge", 0.5264, 0.5226, 0.4546], ["Ge", 0.7463, 0.7272, 0.4597], ["Ge", 0.1339, 0.3685, 0.4116], ["Ge", 0.3749, 0.1186, 0.4141], ["Ge", 0.1355, 0.8764, 0.4123], ["Ge", 0.3844, 0.6295, 0.4097], ["Ge", 0.6255, 0.3721, 0.4112], ["Ge", 0.8828, 0.1266, 0.4062], ["Ge", 0.6371, 0.8718, 0.4135], ["Ge", 0.8779, 0.6242, 0.4099], ["Ge", 0.0052, 0.2546, 0.3631], ["Ge", 0.2535, 0.9999, 0.3647], ["Ge", 0.0042, 0.7524, 0.3661], ["Ge", 0.2541, 0.5018, 0.3661], ["Ge", 0.4971, 0.2483, 0.3666], ["Ge", 0.7517, 0.9998, 0.365], ["Ge", 0.5067, 0.7553, 0.3648], ["Ge", 0.7497, 0.4996, 0.3648], ["Ge", 0.125, 0.125, 0.3193], ["Ge", 0.375, 0.375, 0.3193], ["Ge", 0.125, 0.625, 0.3193], ["Ge", 0.375, 0.875, 0.3193], ["Ge", 0.625, 0.125, 0.3193], ["Ge", 0.875, 0.375, 0.3193], ["Ge", 0.625, 0.625, 0.3193], ["Ge", 0.875, 0.875, 0.3193], ["Ge", 0.0, 0.0, 0.2737], ["Ge", 0.25, 0.25, 0.2737], ["Ge", 0.0, 0.5, 0.2737], ["Ge", 0.25, 0.75, 0.2737], ["Ge", 0.5, 0.0, 0.2737], ["Ge", 0.75, 0.25, 0.2737], ["Ge", 0.5, 0.5, 0.2737], ["Ge", 0.75, 0.75, 0.2737], ["Ge", 0.125, 0.375, 0.2281], ["Ge", 0.375, 0.125, 0.2281], ["Ge", 0.125, 0.875, 0.2281], ["Ge", 0.375, 0.625, 0.2281], ["Ge", 0.625, 0.375, 0.2281], ["Ge", 0.875, 0.125, 0.2281], ["Ge", 0.625, 0.875, 0.2281], ["Ge", 0.875, 0.625, 0.2281], ["Ge", 0.0, 0.25, 0.1824], ["Ge", 0.25, 0.0, 0.1824], ["Ge", 0.0, 0.75, 0.1824], ["Ge", 0.25, 0.5, 0.1824], ["Ge", 0.5, 0.25, 0.1824], ["Ge", 0.75, 0.0, 0.1824], ["Ge", 0.5, 0.75, 0.1824], ["Ge", 0.75, 0.5, 0.1824], ["Ge", 0.125, 0.125, 0.1368], ["Ge", 0.375, 0.375, 0.1368], ["Ge", 0.125, 0.625, 0.1368], ["Ge", 0.375, 0.875, 0.1368], ["Ge", 0.625, 0.125, 0.1368], ["Ge", 0.875, 0.375, 0.1368], ["Ge", 0.625, 0.625, 0.1368], ["Ge", 0.875, 0.875, 0.1368], ["Ge", 0.9932, 0.0044, 0.0908], ["Ge", 0.2446, 0.2579, 0.0897], ["Ge", 0.0019, 0.5004, 0.0887], ["Ge", 0.2407, 0.7577, 0.0914], ["Ge", 0.4981, 0.0001, 0.0928], ["Ge", 0.7453, 0.2566, 0.0905], ["Ge", 0.4939, 0.505, 0.089], ["Ge", 0.7412, 0.7552, 0.0915], ["Ge", 0.1287, 0.3788, 0.0368], ["Ge", 0.3748, 0.1284, 0.05], ["Ge", 0.1169, 0.8833, 0.0438], ["Ge", 0.3633, 0.6346, 0.0447], ["Ge", 0.6221, 0.3832, 0.0425], ["Ge", 0.8621, 0.1234, 0.0454], ["Ge", 0.6197, 0.8822, 0.0446], ["Ge", 0.8619, 0.6252, 0.0484], ["Ge", 0.9818, 0.2506, 0.0004], ["Ge", 0.2658, 0.9958, 0.0025], ["Ge", 0.9813, 0.7513, 0.0045], ["Ge", 0.2126, 0.569, 0.9894], ["Ge", 0.5043, 0.2402, 0.0037], ["Ge", 0.7127, 0.0303, 0.9975], ["Ge", 0.4757, 0.7736, 0.0016], ["Ge", 0.7753, 0.4824, 0.9972], ["O", 0.3659, 0.8807, 0.9833], ["O", 0.6726, 0.7822, 0.8595], ["O", 0.1086, 0.8208, 0.667], ["Tm", 0.0711, 0.0941, 0.8923], ["O", 0.0606, 0.777, 0.5758], ["O", 0.5502, 0.0267, 0.5069], ["O", 0.4517, 0.0976, 0.6856], ["Tm", 0.9837, 0.7048, 0.6363], ["O", 0.1084, 0.6854, 0.842], ["Tm", 0.9652, 0.9299, 0.7181], ["O", 0.7006, 0.4607, 0.5539], ["Tm", 0.8997, 0.3659, 0.91], ["Tm", 0.393, 0.6326, 0.5447], ["O", 0.4012, 0.4085, 0.7], ["O", 0.8252, 0.7769, 0.6004], ["O", 0.8721, 0.3726, 0.4667], ["Tm", 0.5094, 0.8829, 0.8353], ["O", 0.378, 0.4973, 0.7848], ["O", 0.7755, 0.5177, 0.9428], ["Tm", 0.9093, 0.1378, 0.6102], ["O", 0.2396, 0.6967, 0.5057], ["Tm", 0.5143, 0.2574, 0.7167], ["Tm", 0.1041, 0.6001, 0.5532], ["O", 0.1208, 0.0365, 0.716], ["O", 0.9341, 0.7904, 0.9529], ["O", 0.362, 0.6411, 0.6765], ["Tm", 0.0422, 0.8702, 0.8238], ["O", 0.6329, 0.5654, 0.8201], ["Tm", 0.6333, 0.3937, 0.6146], ["Tm", 0.7039, 0.5907, 0.8834], ["O", 0.6634, 0.5881, 0.6331], ["O", 0.0153, 0.2821, 0.5784], ["O", 0.217, 0.2099, 0.8879], ["O", 0.2763, 0.2582, 0.5117], ["O", 0.6358, 0.8633, 0.7749], ["O", 0.9211, 0.5321, 0.5826], ["Tm", 0.2634, 0.3797, 0.7494], ["Tm", 0.4659, 0.5805, 0.7328], ["Tm", 0.2759, 0.6463, 0.8119], ["Tm", 0.6549, 0.1312, 0.5572], ["Tm", 0.9713, 0.5559, 0.8322], ["O", 0.6301, 0.6272, 0.475], ["O", 0.6244, 0.0355, 0.839], ["O", 0.2065, 0.0878, 0.6332], ["O", 0.0381, 0.4894, 0.8992], ["Tm", 0.486, 0.4294, 0.8371], ["O", 0.3101, 0.5013, 0.8648], ["Tm", 0.7685, 0.9966, 0.7984], ["Tm", 0.9158, 0.8868, 0.5498], ["O", 0.2432, 0.6717, 0.9431], ["Tm", 0.7376, 0.718, 0.7924], ["O", 0.8742, 0.3618, 0.9854], ["O", 0.7923, 0.0118, 0.579], ["O", 0.0642, 0.6209, 0.9873], ["O", 0.4513, 0.4872, 0.5019], ["O", 0.6043, 0.1349, 0.9808], ["Tm", 0.4969, 0.6983, 0.632], ["Tm", 0.7352, 0.4406, 0.7833], ["Tm", 0.4015, 0.1253, 0.6208], ["O", 0.3773, 0.7464, 0.8642], ["O", 0.0931, 0.4204, 0.806], ["O", 0.1144, 0.1218, 0.4802], ["O", 0.4033, 0.9891, 0.8811], ["Tm", 0.0034, 0.4199, 0.632], ["O", 0.5569, 0.7328, 0.5646], ["Tm", 0.0103, 0.4728, 0.7349], ["O", 0.4177, 0.2842, 0.9614], ["Tm", 0.2952, 0.8717, 0.9129], ["O", 0.8033, 0.7497, 0.5112], ["O", 0.5219, 0.2526, 0.5846], ["O", 0.4587, 0.5071, 0.601], ["Tm", 0.8092, 0.8661, 0.8992], ["O", 0.9905, 0.2556, 0.8643], ["Tm", 0.4073, 0.6091, 0.9105], ["O", 0.8957, 0.9792, 0.8568], ["O", 0.7731, 0.2602, 0.592], ["Tm", 0.7288, 0.6411, 0.565], ["Tm", 0.3815, 0.162, 0.9097], ["Tm", 0.7326, 0.9089, 0.6367], ["O", 0.127, 0.2488, 0.7505], ["O", 0.0409, 0.0209, 0.5771], ["O", 0.8168, 0.4479, 0.8533], ["O", 0.8871, 0.8471, 0.78], ["O", 0.2641, 0.508, 0.5619], ["O", 0.8581, 0.7963, 0.6835], ["Tm", 0.2896, 0.4791, 0.6408], ["Tm", 0.233, 0.0535, 0.77], ["O", 0.8924, 0.0886, 0.7583], ["Tm", 0.5303, 0.9533, 0.7264], ["O", 0.5906, 0.8205, 0.6739], ["O", 0.3811, 0.7297, 0.7603], ["O", 0.4547, 0.2566, 0.8587], ["O", 0.5466, 0.5014, 0.8964], ["Tm", 0.8032, 0.1982, 0.7093], ["O", 0.2878, 0.2904, 0.6056], ["O", 0.8761, 0.3333, 0.7551], ["O", 0.1065, 0.0618, 0.8208], ["O", 0.879, 0.5781, 0.7729], ["O", 0.9316, 0.9451, 0.4864], ["O", 0.5542, 0.0043, 0.6], ["O", 0.3959, 0.8642, 0.4803], ["O", 0.6387, 0.105, 0.7454], ["O", 0.1605, 0.8568, 0.7697], ["O", 0.5844, 0.3273, 0.783], ["Tm", 0.4576, 0.9071, 0.5546], ["O", 0.2351, 0.0407, 0.9495], ["O", 0.1638, 0.5879, 0.7468], ["O", 0.9972, 0.206, 0.9469], ["O", 0.9557, 0.2491, 0.6667], ["O", 0.759, 0.9749, 0.9497], ["O", 0.1227, 0.5679, 0.6245], ["O", 0.888, 0.6958, 0.8723], ["O", 0.1501, 0.3948, 0.6845], ["Tm", 0.0561, 0.6914, 0.9111], ["O", 0.0156, 0.5063, 0.5038], ["Tm", 0.1691, 0.1653, 0.5653], ["Tm", 0.1667, 0.377, 0.8677], ["Tm", 0.8613, 0.3756, 0.542], ["Tm", 0.9952, 0.2187, 0.7953], ["O", 0.6654, 0.3131, 0.6801], ["O", 0.7449, 0.2206, 0.5048], ["Tm", 0.1847, 0.9047, 0.6066], ["Tm", 0.389, 0.3636, 0.5532], ["O", 0.842, 0.0374, 0.6693], ["O", 0.3136, 0.022, 0.5669], ["Tm", 0.1312, 0.1957, 0.6828], ["O", 0.5166, 0.7184, 0.952], ["O", 0.3449, 0.782, 0.5928], ["O", 0.4196, 0.9885, 0.7823], ["O", 0.116, 0.881, 0.8927], ["Tm", 0.5112, 0.1544, 0.8067], ["O", 0.9205, 0.5414, 0.6781], ["Tm", 0.7598, 0.6381, 0.6873], ["O", 0.6557, 0.5909, 0.739], ["O", 0.3617, 0.2201, 0.7635], ["Tm", 0.2249, 0.7427, 0.7177]]}, "definitions": "The barrier for holes is the channel's valence edge less the insulator's, and that for electrons is the insulator's conduction edge less the channel's. By our own rule, the glass's valence edge passes over one filled level for every 20 anions, which in oxides usually puts it 0.2 to 0.7 eV under the highest, and with nitrogen can put it further. Its conduction edge passes over up to as many empty levels that are spread over fewer than ten atoms.", "run_times": ["r²SCAN and HSE06 on the channel's crystal in our DFT code (8 atoms): 44 s on 16 vCPUs (Intel Xeon).", "melt, quench and vibrations of the glass with PET-MAD, 6 runs (100 atoms): 1,040 to 2,305 s each on 4 vCPUs (AMD EPYC, Intel Xeon).", "r²SCAN relaxation of the glass in our DFT code, 6 runs (100 atoms): 101 to 878 s each on 16 vCPUs (AMD EPYC, Intel Xeon).", "levels of the glass in our DFT code, once with HSE06 and twice with dielectric-dependent PBE0, 6 runs (100 atoms): 205 to 472 s each on 16 vCPUs (AMD EPYC, Intel Xeon).", "melt and quench of the insulator on the channel with PET-MAD, 10 runs (224 atoms): 581 to 1,206 s each on 16 vCPUs (Intel Xeon).", "r²SCAN relaxation of the stack in our DFT code, 10 runs (224 atoms): 306 to 736 s each on 16 vCPUs (AMD EPYC, Intel Xeon)."]}